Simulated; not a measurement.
{"formula": "C3H13Cl2N3OPt", "space_group": "P-1", "property": "orbital make-up of the electronic states", "method": {"name": "r²SCAN+rVV10, with Löwdin's projections of the states", "program": "our DFT code", "known_error": "In our tests on 61 crystals, our DFT code and VASP agreed within 0.05 eV on a centre and 1 point on a share nine times in ten, but another choice of orbitals often changes a share by 10 to 60% of itself, and typically moves a centre by 0.1 eV, or by 0.3 for an early metal's d and 0.7 for a metal's p."}, "notes": ["Our DFT code projects the states on free atoms' orbitals, made orthogonal by Löwdin's method, and our own script averages over energy, so counts and shares are approximate.", "A shell's centre is the mean energy of the middle 80% of its filled states, over all its element's atoms, and its marks are the means around their 10% and 90% points. Its count includes its share of the bonds, so a formally empty shell has one too.", "What a shell has below the lowest energy that is counted, as in the 2s bands of N, O and F, is left out, so its count can be short.", "Energies are from the valence-band top, and states are counted down to −12 eV. A shell may have gaps between its marks, so its centre is a mean and needn't be a level. Weight in a distant band can pull a mark far out, and the centre too.", "The shares of the highest filled and the lowest empty state are means over any states that are degenerate with them. Those within 0.3 eV can differ, since a flatter band nearby can outweigh that state.", "The rest of the states lies in shells that aren't named, such as most elements' outer s, or in no orbital, as between the atoms. Most metals' empty p shells aren't projected on, so their neighbours' counts and shares take in part of that weight.", "These states are calculated without spin–orbit coupling, which would split Pt 5d.", "The remaining notes are on the crystal's structure and ground state.", "In a crystal of molecules, the gap in r²SCAN+rVV10 was typically 35 to 45% narrower than by G₀W₀ in our tests."], "structure": {"cell": {"a": 6.196, "b": 6.629, "c": 11.42, "alpha": 105.38, "beta": 96, "gamma": 97.48}, "sites": [["N", "2i", 0.0437, 0.2497, 0.4969], ["N", "2i", 0.2467, 0.7001, 0.8978], ["N", "2i", 0.4372, 0.8546, 0.1582], ["H", "2i", 0.0627, 0.178, 0.3135], ["H", "2i", 0.1014, 0.8391, 0.3617], ["H", "2i", -0.0021, 0.5674, 0.3305], ["H", "2i", 0.1428, 0.7939, 0.9398], ["H", "2i", 0.1751, 0.5462, 0.8848], ["H", "2i", 0.2442, 0.6789, 0.4355], ["H", "2i", 0.2579, 0.7267, 0.814], ["H", "2i", 0.3123, 0.1361, 0.5707], ["H", "2i", 0.3105, 0.9361, 0.15], ["H", "2i", 0.352, 0.4142, 0.5894], ["H", "2i", 0.3548, 0.2348, 0.4428], ["H", "2i", 0.3831, 0.725, 0.1864], ["H", "2i", 0.4411, 0.0456, 0.7768], ["Pt", "2i", 0.4464, 0.2486, 0.0048], ["C", "2i", 0.0526, 0.7948, 0.6192], ["C", "2i", 0.0831, 0.7069, 0.4022], ["C", "2i", 0.2794, 0.259, 0.5266], ["O", "2i", 0.2518, 0.8029, 0.6514], ["Cl", "2i", 0.0981, 0.1922, 0.8921], ["Cl", "2i", 0.3171, 0.3678, 0.1904]], "relaxed_in": "r²SCAN+rVV10", "starting_structure": "a measured one from the Crystallography Open Database"}, "values": {"filled_shells": {"N 2p": {"electrons_per_atom": 3.8, "centre_eV": -7.33, "lower_mark_eV": -9.1, "upper_mark_eV": -3.0}, "H 1s": {"electrons_per_atom": 0.6, "centre_eV": -7.42, "lower_mark_eV": -9.7, "upper_mark_eV": -4.1}, "Pt 5d": {"electrons_per_atom": 8.6, "centre_eV": -2.32, "lower_mark_eV": -6.1, "upper_mark_eV": -0.8}, "C 2p": {"electrons_per_atom": 2.8, "centre_eV": -6.87, "lower_mark_eV": -9.7, "upper_mark_eV": -5.3}, "O 2p": {"electrons_per_atom": 4.7, "centre_eV": -4.65, "lower_mark_eV": -8.5, "upper_mark_eV": -2.3}, "Cl 3p": {"electrons_per_atom": 5.5, "centre_eV": -3.42, "lower_mark_eV": -5.0, "upper_mark_eV": -1.6}}, "shares_within_0.3_eV_of_the_valence_band_top_percent": {"Pt 5d": 80, "N 2p": 4, "Cl 3p": 3, "the rest": 12}, "shares_within_0.3_eV_of_the_conduction_band_bottom_percent": {"Pt 5d": 45, "N 2p": 17, "Cl 3p": 16, "H 1s": 3, "C 2p": 3, "O 2p": 1, "the rest": 15}, "shares_of_the_highest_filled_state_percent": {"Pt 5d": 81, "N 2p": 5, "Cl 3p": 3, "the rest": 12}, "shares_of_the_lowest_empty_state_percent": {"Pt 5d": 43, "N 2p": 17, "Cl 3p": 15, "C 2p": 4, "H 1s": 4, "O 2p": 1, "the rest": 16}}, "ground_state": {"method": "r²SCAN+rVV10", "program": "our DFT code", "energy_above_hull_meV_per_atom": 129, "magnetic_order": "none"}, "run_times": {"this_property": ["Our DFT code, r²SCAN+rVV10 single point with density of states (46 atoms, 48 k-points, 405-point k-mesh for the density of states): 71 s on 16 vCPUs (AMD EPYC)."]}}